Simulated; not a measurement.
{"formula": "Ba4Ga2O7", "space_group": "P2_1/c", "property": "point defect", "of": {"defect": "N on O's site", "site": ["O", "2a", 0, 0, 0]}, "method": {"name": "HSE06 supercell at one k-point, with the atoms held where r²SCAN left them after a search in PBEsol, and corrected for its size", "program": "VASP 6.6.1, with our DFT code for the band gap and the permittivities, and pydefect 0.10.1 for the correction", "known_error": "Only two deep acceptors' levels were checked, which were 0.06 and 0.13 eV deeper than measured."}, "notes": ["The remaining notes are on the crystal's structure and ground state.", "The gap in r²SCAN is typically 20 to 30% too narrow, by our tests."], "caution": "Some of these results are doubtful; see the notes after them.", "values": {"host_band_gap_eV": 5.04, "stable_charges": null, "transition_levels": [{"charges": "+3/+2", "above_valence_band_eV": 1.11, "below_conduction_band_eV": 3.93}, {"charges": "+2/0", "above_valence_band_eV": null, "below_conduction_band_eV": null}, {"charges": "0/-1", "above_valence_band_eV": 2.04, "below_conduction_band_eV": 3.01}]}, "structure": {"cell": {"a": 17.72, "b": 10.683, "c": 7.293, "beta": 98.77}, "sites": [["Ba", "4e", 0.0773, 0.0841, 0.6754], ["Ba", "4e", 0.0964, 0.7144, 0.5066], ["Ba", "4e", 0.2452, 0.2142, 0.9566], ["Ba", "4e", 0.2503, 0.5452, 0.7945], ["Ba", "4e", 0.4043, 0.7365, 0.5486], ["Ba", "4e", 0.4194, 0.1044, 0.6696], ["Ga", "4e", 0.0661, 0.0737, 0.2036], ["Ga", "4e", 0.2652, 0.5599, 0.299], ["Ga", "4e", 0.4106, 0.071, 0.187], ["O", "2a", 0, 0, 0], ["O", "4e", 0.0064, 0.6559, 0.1816], ["O", "4e", 0.1001, 0.5682, 0.8381], ["O", "4e", 0.1418, 0.1848, 0.1793], ["O", "4e", 0.1827, 0.5344, 0.4186], ["O", "4e", 0.2609, 0.0613, 0.6176], ["O", "4e", 0.2842, 0.7196, 0.2319], ["O", "4e", 0.3445, 0.1773, 0.2837], ["O", "4e", 0.3524, 0.0023, 0.9682], ["O", "4e", 0.4254, 0.5638, 0.8481], ["O", "4e", 0.4946, 0.1603, 0.1497]], "relaxed_in": "r²SCAN", "starting_structure": "a measured one from the Crystallography Open Database"}, "ground_state": {"method": "r²SCAN", "program": "our DFT code", "energy_above_hull_meV_per_atom": 0, "magnetic_order": "none"}, "notes_on_the_results": {"notes": ["Charges from +3 to −1 were calculated, in a supercell of 156 atoms whose images lie 12.9 Å apart. There, at one mean-value k-point, away from Γ, VASP relaxed 19 defect structures with PBEsol, and then, with r²SCAN, the best at each charge that the defect held. A relaxation stops, often at its first step in the second functional, once it is predicted to gain under 4 meV more in the first or 8 meV in the second, and that gain is counted. One that runs out of steps may have up to 50 meV left. The size correction (after Kumagai and Oba) uses a static permittivity taken as 22 to 23 by axis. In our DFT code's perturbation theory with r²SCAN a polar vibration is too near zero in frequency to fix the permittivity, and that vibration is taken as real and very soft. Of three sites it is on the one that is lowest at a charge of −1, by 0.48 and 0.57 eV in PBEsol. Its other charges were started only there, and on another site its levels may differ. Of the eleven sites that O has, only three were calculated.", "VASP then ran HSE06 on five of the defect's structures and on the perfect cell, with the atoms held. Those are the states that were stable in r²SCAN or might become so, and the hybrid hasn't tested any other charge. The valence-band top is the perfect cell's highest level, moved by r²SCAN's step from its k-point to the true top, and the gap of 5.0 eV is HSE06's by our DFT code.", "The study in r²SCAN has these doubts. The closed shell at a charge of +1 came out unstable beside a stable open one, from whose structure it wasn't started. So a lower form or spin of it may have been missed, and its energy and levels aren't settled. The hybrid ran only on its structures, so a level beside a charge of +1 isn't settled here either.", "As the Fermi level rises through the gap, the defect's charge seems to go from +3 to +2, then 0, then −1. (+3/+2) lies 1.11 eV above the valence-band top and 3.93 eV below the conduction-band bottom. (+2/0) isn't settled, and came out 1.74 eV above the valence-band top and 3.30 eV below the conduction-band bottom. It takes more than one electron at once (negative U), and there the charge +1 lies 0.42 eV higher. (0/−1) lies 2.04 eV above the valence-band top and 3.01 eV below the conduction-band bottom.", "Counting from the valence-band top, the study from r²SCAN's energies, in the same gap, has (+3/+2) at 1.16 eV; (+2/0) at 1.57 eV; (0/−1) at 2.16 eV. Not all of that study's levels are settled.", "At a charge of −1, it has 2 Ga at 1.88 Å, where O had 2 Ga at 1.91 Å. At a charge of 0, with one unpaired electron and 78% of the atoms' spin on one N, it has 2 Ga at 1.94 Å, where O had 2 Ga at 1.91 Å. At a charge of +2, with one unpaired electron and 91% of the atoms' spin on one N and one O, it has 1 O at 1.36 Å and 2 Ga at 1.95 to 2.10 Å, where O had 2 Ga at 1.91 Å, and lies 0.5 Å off the site, and one O atom has moved 1.2 Å towards the defect's site. At a charge of +3, with two unpaired electrons and 86% of the atoms' spin on one N and one O, it has 1 O at 1.26 Å and 1 Ga at 2.07 Å, where O had 2 Ga at 1.91 Å (of which 1 Ga is now 2.35 Å away), and lies 0.5 Å off the site, and one O atom has moved 1.3 Å towards the defect's site.", "At a charge of +3, HSE06 leaves a force of 1.2 eV/Å, net of any in the perfect cell, on an atom, so that state might gain up to some tenths of an eV by relaxing.", "No charge more positive than +3 was calculated, though it may reach one, so a level may be missing. Each charge's spin was chosen at a k-point that splits degenerate levels, and in PBEsol unless another came close there, so a higher one may be the true one. Only the nearest neighbours are listed, so longer bonds may be left out.", "HSE06 often makes so wide a gap too narrow, by a few tenths of an eV or, in the widest, by over 2 eV, so levels may lie further from one edge or both than is given, and one just inside the true gap may be missed."]}, "run_times": {"this_property": ["Our DFT code, r²SCAN single point (78 atoms, 12 k-points): 63 s on 4 vCPUs (Intel Xeon 6975P-C).", "Our DFT code, HSE06 single point with band energies (78 atoms, 4 k-points, bands at 1 k-point): 11 min on 32 vCPUs (AMD EPYC).", "Our DFT code, r²SCAN single point with band energies (78 atoms, 16 k-points, bands at 4 k-points): 1.9 min on 16 vCPUs (Intel Xeon).", "Our DFT code, r²SCAN DFPT Γ-point phonons, permittivity and Born charges with their ground state (78 atoms, 12 k-points, further k-points of its own for the field's response): 18 min on 16 vCPUs (AMD EPYC).", "pydefect, finite-size charge corrections, 24 runs: 2 to 4 s each on 4 vCPUs, summing to 69 s.", "Its runs, timed or not, include those on the perfect crystal, and the semilocal search for the defect's structures."]}}